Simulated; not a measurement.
{"formula": "La2YRh4Ge3", "space_group": "P-4m2", "property": "optical response and colour of a metal", "method": {"name": "r²SCAN", "program": "dft", "known_error": "In our tests on 21 metals, its reflectance near 633 nm missed the measured one by 4 percentage points in the median, but by 19 to 28 in copper, TiN and AuAl₂, and in an earlier test by 38 in VN."}, "notes": ["The spectrum is that of independent particles, without local fields or spin–orbit coupling. The free electrons' damping isn't calculated, but taken as 0.1 eV. The transitions between bands are smeared by 0.1 eV, and their lifetimes, which would smooth peaks and dips, are left out.", "A reflectance is a flat surface's at normal incidence, and the colour is that of its mirror reflection in daylight. They and ε are means over polarisations. The film is free-standing and has that mean ε, and the sunlight is AM1.5G. The sphere is far smaller than the wavelength, and a value for a range is a mean over photon energy. The dip is the lowest clear local minimum from 390 to 750 nm, and its place is only rough.", "r²SCAN misplaces the f levels of La, so the transitions from or to them are unreliable.", "The lowest plasmon is taken as the first energy at which ε₁ rises through zero with an ε₂ under 2, or under 5 if that zero is sharp. The strongest peak of energy loss can lie far higher. Over 8 eV ε₁ often grazes zero, so the plasmon can be many eV wide, and another zero could have counted. Its energy hasn't been tested against measurement."], "values": {"unscreened_plasma_energy_of_free_electrons_eV": 3.22, "least_unscreened_plasma_energy_over_polarisations_eV": 3.01, "polarisation_of_plasmon_and_onset": "none, as they are those of the mean ε", "lowest_plasmon_eV": 14.32, "interband_onset_eV": null, "reflectance_percent": {"450 nm": 44, "550 nm": 51, "633 nm": 47, "650 nm": 46}, "permittivity_at_633_nm": {"ε1": 10, "ε2": 18}, "dip_in_reflectance": {"wavelength_nm": 720, "reflectance_percent": 42}, "interband_ε2": {"0.5 eV": 42, "0.75 eV": 38, "1 eV": 30, "1.25 eV": 20, "1.5 eV": 16, "2 eV": 19, "3 eV": 17, "5 eV": 7.6}, "colour_CIELAB": {"L*": 76, "a*": -4, "b*": 5, "C*": 6}, "sunlight_absorbed_by_an_opaque_piece_percent": 49, "daylight_through_a_10_nm_film_percent": 23, "width_of_hyperbolic_range_eV": 0.0, "absorption_of_a_small_sphere_in_water_um2_per_um3": {"400 to 700 nm": 13, "700 to 1350 nm": 6.5}, "mean_interband_ε2_from_800_to_2500_nm": 29}, "structure": {"cell": {"a": 4.217, "c": 11.143}, "sites": [["La", "2g", 0, 0.5, 0.2671], ["Y", "1a", 0, 0, 0], ["Rh", "1c", 0.5, 0.5, 0.5], ["Rh", "1d", 0, 0, 0.5], ["Rh", "2g", 0, 0.5, 0.8413], ["Ge", "1b", 0.5, 0.5, 0], ["Ge", "2g", 0, 0.5, 0.6184]], "relaxed_in": "r²SCAN", "starting_structure": "a calculated one from the Alexandria database"}, "ground_state": {"method": "r²SCAN", "program": "dft", "energy_above_hull_meV_per_atom": 35, "magnetic_order": "none"}, "notes_on_the_results": {"notes": ["The free electrons' plasma energy is 3.22 eV (3.3 across c and 3.0 along c). The mean ε₁ first rises through zero at 0.61 eV, but with an ε₂ of 44 that is too damped to count as a plasmon. The lowest zero that is sharp, or has little loss, is the plasmon at 14.32 eV.", "Up to 8 eV, the mean ε₂ of the transitions between bands has a local peak of 20 at 2.2 eV. It is already over 1 at 0.3 eV, the lowest energy that is looked at, so no onset is given. A clear window, in which it stays under 1 just above the plasmon, is looked for only where the plasmon lies under 5 eV.", "Between 0.5 and 5 eV, a small sphere of it in water absorbs with its most prominent peak at 1.64 eV, where its cross-section for each volume is 9.2 μm² per μm³ and ε is 0.58 + 14i for the polarisation that absorbs most. By 5 eV that cross-section has risen further, to 62. The sphere's plasmon needs ε₁ near −3.5 and a small ε₂.", "From 0.80 eV to 1.62 eV, ε₁ is negative for one polarisation and positive for another, and that is the widest of several such stretches. But to count as hyperbolic it has to be larger in size than ε₂ in both, and no such range is 0.05 eV wide. Within that stretch it comes nearest at 1.44 eV, where ε is 5.3 + 16i across c and −4.8 + 20i along c."]}, "run_times": {"this_property": ["r²SCAN single point with independent-particle optics (10 atoms, 300 k-points, 75-point k-mesh for the optics, 181 bands, k·p interpolation between the k-points): 82 s on 4 vCPUs (AMD EPYC)."]}}